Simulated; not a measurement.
{"formula": "CeRhAl4Si2", "space_group": "P4/mmm", "property": "Bader charges", "method": {"name": "r²SCAN, with Bader's analysis of the density", "program": "our DFT code", "known_error": "In our tests on over 100 crystals, our DFT code's and VASP's mean charges of an element differed by 0.01 e in the median, and by about 0.3 e at most, in perchlorates, where our DFT code's match a calculation with all the electrons."}, "notes": ["A Bader charge is not an oxidation state: in a salt it's usually smaller, and in an alloy it also counts how the atoms share the space.", "Our own script averages the atoms' charges, and gives any maximum of the density on a bond between two like atoms of a non-metal or metalloid to those atoms.", "Electrons between the atoms, as in an electride, count as an atom's unless the density has a maximum there.", "The remaining notes are on the crystal's structure and ground state.", "r²SCAN leaves the 4f electron of trivalent Ce at the Fermi level, which can make an insulator a metal. A partly filled 4f shell has several states in r²SCAN, and a calculation can end in one that is up to 0.1 eV per atom above the lowest.", "r²SCAN can give a metal moments that are too large, or that the real one lacks, and can choose the wrong order."], "caution": "The crystal's structure or ground state is in some doubt; see the notes after the results.", "values": {"mean_charges_e": {"Ce": 1.41, "Rh": -4.4, "Al": 1.73, "Si": -1.96}, "mean_basin_volumes_Å3": {"Ce": 21.1, "Rh": 36.5, "Al": 8.0, "Si": 26.5}}, "structure": {"cell": {"a": 4.223, "c": 7.99}, "sites": [["Ce", "1a", 0, 0, 0], ["Rh", "1b", 0, 0, 0.5], ["Al", "4i", 0, 0.5, 0.332], ["Si", "2h", 0.5, 0.5, 0.1431]], "relaxed_in": "r²SCAN", "starting_structure": "a calculated one from the Materials Project"}, "ground_state": {"method": "r²SCAN", "program": "our DFT code", "energy_above_hull_meV_per_atom": 0, "magnetic_order": "antiferromagnetic", "kind_of_order_is_decided_in_this_method": false}, "notes_on_the_results": {"notes": ["The remaining notes are on the crystal's structure and ground state.", "The magnetic order is undecided, since the lowest states are too close to rank with confidence.", "In its magnetic order, a distortion strains the crystal by up to 0.5%, which is averaged out in the structure that is given."]}, "run_times": {"this_property": ["Our DFT code, r²SCAN single point with Bader charges (16 atoms, 288 k-points, spin-polarised): 64 s on 16 vCPUs (AMD EPYC)."]}}